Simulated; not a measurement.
{"series": "Films of melt-quenched TiN between two crystals of Ru(0001)", "what_changes": "the film's thickness", "about": "These values are gathered from the members' own records, and the series may have further members that aren't given here. A pair of members is compared in the methods that have both. The methods disagree on it if two put it in opposite orders, each by more than any stated margin, and it's otherwise too close to tell if one is within that margin. Signs are counted likewise. A percentage is null where the mean size is within the margin. Agreement between methods doesn't show that they're right.", "quantities": [{"quantity": "the specific resistance at 300 K, in fΩ m²", "methods_and_checks": ["Landauer transmission at zero bias between perfect leads, by plane-wave DFT, with every method on one structure. The value is 1/G − (1/G₁ + 1/G₂)/2, where G₁ and G₂ are the ballistic conductances of the two leads alone. Each quenched film is another random sample. In our first ten, a film's three samples spanned a median 19% in resistance, and 5% (but up to 42%) in rigid work. So a difference of that size between members may be chance, however well the methods agree on it. This method missed its lab check. On sharp joins of 27 pairs of elemental metals, the main method differed from the resistances measured in cold, mostly sputtered multilayers by a factor of 1.8 on average, with 16 too high, and several off by over threefold. A magnet counted by a quarter of the sum of its two spins' resistances. Without the 4 pairs that mix most in those samples the mean factor was 1.6. Where two pairs' measurements differ by over 75%, it ordered them rightly 83% of the time. Through a layer of h-BN it was many orders of magnitude under the one measurement, whose transferred sheet may not have been in clean contact. We found no usable measurement for a conducting liner, a residue or a compound's join."], "members": [{"member": "about 5 Å of melt-quenched TiN", "note": "The film is disordered, apart from any layering: in its most ordered slice of 16 heavy atoms, the strongest Bragg peak off the normal has 0.69 of a lattice's amplitude, against 0.62 for random places. Of its 17 N atoms, the lower lead bonds to 6 and the upper to 2. So its formula is only what was put in, and its own metal has less N to itself than in bulk TiN. Other samples, in r²SCAN: 2.35 (0.28 J/m² higher) and 2.57 (0.51 J/m² higher).", "r²SCAN": 2.34, "PBEsol": 2.09, "LAK": 2.51}, {"member": "about 10 Å of melt-quenched TiN", "note": "The film is disordered, apart from any layering: in its most ordered slice of 16 heavy atoms, the strongest Bragg peak off the normal has 0.79 of a lattice's amplitude, against 0.70 for random places. Of its 35 N atoms, the lower lead bonds to 2 and the upper to 4. Other samples, in r²SCAN: 4.45 (0.43 J/m² higher) and 3.56 (0.51 J/m² higher).", "r²SCAN": 4.37, "PBEsol": 3.98, "LAK": 4.6}, {"member": "about 15 Å of melt-quenched TiN", "note": "The film is disordered, apart from any layering: in its most ordered slice of 16 heavy atoms, the strongest Bragg peak off the normal has 0.82 of a lattice's amplitude, against 0.71 for random places. Of its 52 N atoms, the lower lead bonds to 5 and the upper to 4. Other samples, in r²SCAN: 5.4 (0.67 J/m² higher) and 5.05 (0.73 J/m² higher).", "r²SCAN": 7.14, "PBEsol": 6.4, "LAK": 7.53}], "agreement": {"margin": 0.02, "all methods": {"on_each_member's_sign": {"agree": 3, "disagree": 0}, "on_each_pair's_order": {"agree": 3, "disagree": 0}}, "PBEsol against r²SCAN": {"on_each_member's_sign": {"agree": 3, "disagree": 0}, "on_each_pair's_order": {"agree": 3, "disagree": 0}, "mean_difference": -0.46, "mean_absolute_difference_as_percent_of_the_mean_size": 10.0, "mean_absolute_difference_in_changes_between_members_as_percent_of_their_mean_size": 10.2}, "LAK against r²SCAN": {"on_each_member's_sign": {"agree": 3, "disagree": 0}, "on_each_pair's_order": {"agree": 3, "disagree": 0}, "mean_difference": 0.263, "mean_absolute_difference_as_percent_of_the_mean_size": 5.7, "mean_absolute_difference_in_changes_between_members_as_percent_of_their_mean_size": 4.6}}}, {"quantity": "the least rigid work of separation that was found, in J/m²", "methods_and_checks": ["Plane-wave DFT, at 0 K, with the other methods as single points. Each quenched film is another random sample. In our first ten, a film's three samples spanned a median 19% in resistance, and 5% (but up to 42%) in rigid work. So a difference of that size between members may be chance, however well the methods agree on it. The stack is parted at the weakest rigid cut that was found, which may run through the film, along one of its faces or just inside a lead. The rigid work of separation leaves each half's atoms as they were. Works of adhesion missed our lab check, on 12 similar pairs, nearly all with Cu. Clean cells at 0 K differed from the measurements, most of which were made hot, by 99% of their size on average (10 too high)."], "members": [{"member": "about 5 Å of melt-quenched TiN", "note": "The film is disordered, apart from any layering: in its most ordered slice of 16 heavy atoms, the strongest Bragg peak off the normal has 0.69 of a lattice's amplitude, against 0.62 for random places. Of its 17 N atoms, the lower lead bonds to 6 and the upper to 2. So its formula is only what was put in, and its own metal has less N to itself than in bulk TiN. The cut parts the whole film cleanly from the lower lead. Other samples, in r²SCAN: 3.94 and 3.94.", "r²SCAN": 4.25, "PBEsol": 4.55, "RPBE": 3.44}, {"member": "about 10 Å of melt-quenched TiN", "note": "The film is disordered, apart from any layering: in its most ordered slice of 16 heavy atoms, the strongest Bragg peak off the normal has 0.79 of a lattice's amplitude, against 0.70 for random places. Of its 35 N atoms, the lower lead bonds to 2 and the upper to 4. The cut parts the whole film cleanly from the upper lead. Other samples, in r²SCAN: 3.84 and 3.40.", "r²SCAN": 4.15, "PBEsol": 4.39, "RPBE": 3.4}, {"member": "about 15 Å of melt-quenched TiN", "note": "The film is disordered, apart from any layering: in its most ordered slice of 16 heavy atoms, the strongest Bragg peak off the normal has 0.82 of a lattice's amplitude, against 0.71 for random places. Of its 52 N atoms, the lower lead bonds to 5 and the upper to 4. The cut leaves 9 N + 8 Ti of the film below it and 44 Ti + 43 N above. Other samples, in r²SCAN: 3.71 and 3.60.", "r²SCAN": 3.5, "PBEsol": 3.61, "RPBE": 2.77}], "agreement": {"margin": 0.05, "all methods": {"on_each_member's_sign": {"agree": 3, "disagree": 0}, "on_each_pair's_order": {"agree": 2, "disagree": 0, "too_close_to_tell": 1}}, "PBEsol against r²SCAN": {"on_each_member's_sign": {"agree": 3, "disagree": 0}, "on_each_pair's_order": {"agree": 3, "disagree": 0}, "mean_difference": 0.217, "mean_absolute_difference_as_percent_of_the_mean_size": 5.5, "mean_absolute_difference_in_changes_between_members_as_percent_of_their_mean_size": 25.3}, "RPBE against r²SCAN": {"on_each_member's_sign": {"agree": 3, "disagree": 0}, "on_each_pair's_order": {"agree": 2, "disagree": 0, "too_close_to_tell": 1}, "mean_difference": -0.763, "mean_absolute_difference_as_percent_of_the_mean_size": 19.2, "mean_absolute_difference_in_changes_between_members_as_percent_of_their_mean_size": 10.7}}}]}